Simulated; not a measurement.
{"formula": "BaSr3N2H2", "space_group": "Cm", "property": "effective masses", "method": {"name": "r²SCAN without spin–orbit coupling or phonons, as the bare bands' conductivity masses, averaged over each edge's carriers at 300 K", "program": "The DFT code and BoltzTraP2 26.3.1", "known_error": "We have no test on bands as narrow as its holes', whose masses depend strongly on the functional, and whose real carriers often hop as small polarons, while in our tests the electrons' masses of 12 semiconductors were 8% off HSE06's."}, "notes": ["A carrier's mass is the harmonic mean over directions.", "The distance to the next band is the least at one k-point, among the states within 0.1 eV of the edge.", "Coordinates of k are in the reciprocal axes of the conventional cell.", "The remaining notes are on the crystal's structure and ground state.", "The gap in r²SCAN is typically 20 to 30% too narrow, by our tests."], "structure": {"cell": {"a": 13.107, "b": 3.845, "c": 6.686, "beta": 100}, "sites": [["Ba", "2a", 0, 0, 0], ["Sr", "2a", 0.2195, 0, 0.7386], ["Sr", "2a", 0.507, 0, 0.5016], ["Sr", "2a", 0.7205, 0, 0.2436], ["N", "2a", 0.1113, 0, 0.3752], ["N", "2a", 0.6162, 0, 0.869], ["H", "2a", 0.3501, 0, 0.1414], ["H", "2a", 0.8573, 0, 0.6011]], "relaxed_in": "r²SCAN", "starting_structure": "a calculated one, made by putting other elements into a structure from the Materials Project or the Crystallography Open Database and relaxing it with the learned potential PET-OMat"}, "values": {"electron_mass_mₑ": 1.3, "electron_masses_by_direction_mₑ": {"along b": 0.85, "at 4° from c": 1.3, "at 4° from the normal to the bc plane": 3.5}, "electron_density_of_states_mass_mₑ": 2.4, "effective_density_of_conduction_states_at_300_K_per_cm3": 9.1e+19, "conduction_bottom_at": "zone-boundary point k = (0.5, 0.5, −0.5)", "distance_to_the_next_conduction_band_eV": 0.36, "hole_mass_mₑ": 8.2, "hole_masses_by_direction_mₑ": {"at 10° from c": 7.2, "along b": 7.4, "at 10° from the normal to the bc plane": 11}, "hole_density_of_states_mass_mₑ": 11, "effective_density_of_valence_states_at_300_K_per_cm3": 8.8e+20, "valence_top_at": "near k = (0, 0.52, 0)", "distance_to_the_next_valence_band_eV": 0.01}, "ground_state": {"method": "r²SCAN", "program": "dft", "energy_above_hull_meV_per_atom": 11, "magnetic_order": "none"}, "run_times": {"this_property": ["r²SCAN single point with band energies (8 atoms, 72 k-points, bands at 91 k-points): 17 s on 4 vCPUs (Intel Xeon).", "r²SCAN single point with band energies, 4 runs (8 atoms, 72 k-points): from 12 s (bands at 259 k-points) to 19 s (bands at 320 k-points) on 16 vCPUs (Intel Xeon), summing to 57 s.", "BoltzTraP2, band interpolation and Boltzmann transport (8 atoms, 6 bands, 605 irreducible k-points): 10 s on 4 vCPUs (AMD EPYC).", "Together these used 17 vCPU-minutes."]}}